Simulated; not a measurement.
{"formula": "Mg3(BO3)F3", "space_group": "P6_3/m", "property": "point defect", "of": {"defect": "B vacancy"}, "method": {"name": "r²SCAN supercell at one k-point, searched from several starting structures in PBEsol, corrected for its size, and set against HSE06's band edges", "program": "VASP 6.6.1, with our DFT code for the band edges and the permittivity, and pydefect 0.10.1 for the correction"}, "notes": ["Charges from +3 to −3 were calculated, in a supercell of 120 atoms whose images lie 10.8 Å apart. There, at one mean-value k-point, away from Γ, VASP relaxed 34 defect structures with PBEsol, and then, with r²SCAN, the best at each charge that the defect held. A relaxation stops, often at its first step in the second functional, once it is predicted to gain under 4 meV more in the first or 8 meV in the second, and that gain is counted. One that runs out of steps may have up to 50 meV left. The size correction (after Kumagai and Oba) uses a static permittivity of 5.3 to 5.6 by axis.", "Each charge's spin was chosen at a k-point that splits degenerate levels, and in PBEsol unless another came close there, so a higher one may be the true one. Only the nearest neighbours are listed, so longer bonds may be left out.", "The remaining notes are on the crystal's structure and ground state.", "The gap in r²SCAN is typically 20 to 30% too narrow, by our tests."], "caution": "Some of these results are doubtful; see the notes after them.", "values": {"stable_charges": null, "transition_levels": null, "formation_energy_with_fermi_level_at_valence_band_top_eV": null, "formation_energy_with_fermi_level_in_mid_gap_eV": null}, "structure": {"cell": {"a": 8.806, "c": 3.088}, "sites": [["Mg", "6h", 0.367, 0.0299, 0.25], ["B", "2c", "1/3", "2/3", 0.25], ["O", "6h", 0.1545, 0.6042, 0.25], ["F", "6h", 0.3, 0.2101, 0.25]], "relaxed_in": "r²SCAN", "starting_structure": "a calculated one from the Materials Project"}, "ground_state": {"method": "r²SCAN", "program": "our DFT code", "energy_above_hull_meV_per_atom": 0, "magnetic_order": "none"}, "notes_on_the_results": {"notes": ["The band edges are HSE06's, by our DFT code, 7.6 eV apart. Aligned by the mean electrostatic potential, HSE06's valence-band top lies 0.94 eV below r²SCAN's, and its conduction-band bottom 0.24 eV above r²SCAN's, whose gap is 6.41 eV with the supercell's settings. Unless it is said below, a deep level stays put while those edges move, so its depth changes by that edge's shift.", "The defect's levels aren't settled, since at a charge of +3 a run didn't finish or didn't settle.", "The study goes on without counting those runs of the defect, so none of the numbers below is settled. As the Fermi level rises through the gap, the defect's charge goes from +2 to +1, then −1, then −2, then −3. (+2/+1) lies 1.05 eV above the valence-band top and 6.54 eV below the conduction-band bottom. (+1/−1) lies 3.30 eV above the valence-band top and 4.29 eV below the conduction-band bottom. It takes more than one electron at once, but there the charge 0 lies 0.10 eV higher, so near that a negative U isn't shown. (−1/−2) lies 4.75 eV above the valence-band top and 2.84 eV below the conduction-band bottom. (−2/−3) lies 5.60 eV above the valence-band top and 1.99 eV below the conduction-band bottom.", "At a charge of −3, its 3 nearest O (at first 1.38 Å away) move about 0.35 Å outwards. At a charge of −2, with one unpaired electron and 94% of the atoms' spin on three O, its 3 nearest O (at first 1.38 Å away) move about 0.25 Å outwards. At a charge of −1, with two unpaired electrons and 93% of the atoms' spin on three O, its 3 nearest O (at first 1.38 Å away) move about 0.15 Å outwards. At a charge of +1, one O atom nearby moves 1.3 Å, into the empty site, and then has 2 O at 1.45 Å. At a charge of +2, with one unpaired electron and 92% of the atoms' spin on three O, one O atom nearby moves 1.4 Å, into the empty site, and then has 2 O at 1.35 Å.", "Formation energy, not settled: 4.65 eV with the Fermi level in mid-gap (0.79 eV at the valence-band top and −3.98 eV at the conduction-band bottom), under the conditions of growth that favour the defect most, with a chemical potential, counted from the element at 0 K, of −5.61 eV for B, in equilibrium with O₂ gas at 1000 K and 1 bar, solid MgF₂ from the Materials Project and solid MgO from the Materials Project. Under the conditions that favour it least, it costs 5.53 eV more. Where the energy is below zero, the defect would form until it had moved the Fermi level.", "At a charge of +1 the defect can capture an electron from the conduction-band bottom, which frees 4.19 eV. Its luminescence isn't settled, since its levels aren't, so these numbers are only for information. The atoms then move, by 4.3 amu^½ Å in mass-weighted distance, and give 3.33 eV to phonons, so the emission peaks at 0.86 eV. Of that relaxation, 0.45 eV is the correction for the cell's size, mostly for the ions' polarisation beyond it. The motion and its forces are only those within the cell. By the forces that set off that motion, the phonons' mean energy is 61 meV, and so the Huang–Rhys factor is 55. That makes the band 1.06 eV wide at half its height in the cold, and 1.17 eV at 300 K. The two states' parabolas cross 0.06 eV up, which is the classical barrier to capture without light. Any error in HSE06's gap passes into these energies. This capture is at the level (+1/0), 3.40 eV above the valence-band top and 4.19 eV below the conduction-band bottom. That isn't among the levels above, since the state at a charge of 0 misses being stable by 0.10 eV where it comes nearest. In that state, with one unpaired electron and 92% of the atoms' spin on two O, its 3 nearest O (at first 1.38 Å away) move by up to 0.2 Å outwards and 0.6 Å inwards, and two O have formed a bond of 1.45 Å.", "At a charge of +3 and +2 at least one starting structure didn't settle, or rearranged the whole cell, and is left out. At a charge of −1 or above, the vacancy's holes can bond the anions around it in many ways. So further starting structures brought those anions together, or moved one towards the empty site. The most promising new structures, if any, were also relaxed in r²SCAN, and count where it finds them clearly lower. A still lower one isn't ruled out."], "on_the_method": {"known_error": "This sort of defect wasn't checked systematically, but donors' levels deeper than 0.1 eV were 0.4 eV from measured ones on average, and anion vacancies' 0.6 eV; formation energies were 0.5 eV off for Schottky and Frenkel pairs, nearly all in halides, and a like calculation of neutral oxygen vacancies was 0.8 eV off."}}, "run_times": {"this_property": ["Our DFT code, r²SCAN single point (20 atoms, 72 k-points): 12 s on 4 vCPUs (Intel Xeon).", "Our DFT code, HSE06 single point with band energies (20 atoms, 54 k-points, bands at 1 k-point): 32 s on 16 vCPUs (AMD EPYC).", "Our DFT code, r²SCAN single point with band energies (20 atoms, 160 k-points, bands at 4 k-points): 13 s on 4 vCPUs (Intel Xeon).", "Our DFT code, r²SCAN DFPT Γ-point phonons, permittivity and Born charges with their ground state (20 atoms, 72 k-points, further k-points of its own for the field's response): 29 s on 16 vCPUs (AMD EPYC).", "pydefect, finite-size charge corrections, 32 runs: 2 to 4 s each on 4 vCPUs, summing to 81 s.", "Its runs, timed or not, include those on the perfect crystal, and any on an element, but not those behind its hull of competing phases."]}}